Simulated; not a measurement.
{"formula": "GaVMo3S8", "space_group": "R3m", "property": "band gap", "method": {"name": "HSE06, without phonons or spin–orbit coupling", "program": "dft", "known_error": "In our tests on 44 magnetic insulators of 3d metals, HSE06 missed the measured gap, mostly an edge of absorption, by 0.7 eV on average, and was usually too wide."}, "notes": ["HSE06 can open a false gap in a magnetic chalcogenide, pnictide or intermetallic compound of V, Cr, Fe, Co or Ni that is really a metal, or make a real gap far too wide: in one of our tests three times the measured one.", "Coordinates of k are in the reciprocal axes of the conventional cell.", "The remaining notes are on the crystal's structure and ground state.", "r²SCAN can choose the wrong magnetic order, or give one to a crystal that really has none."], "caution": "Some of these results are doubtful; see the notes after them.", "structure": {"cell": {"a": 6.852, "c": 17.199}, "sites": [["Ga", "3a", 0, 0, 0], ["V", "3a", 0, 0, 0.3902], ["Mo", "9b", 0.1999, 0.8001, 0.2001], ["S", "3a", 0, 0, 0.1337], ["S", "3a", 0, 0, 0.6328], ["S", "9b", 0.1731, 0.8269, 0.4506], ["S", "9b", 0.1797, 0.8203, 0.9525]], "relaxed_in": "r²SCAN", "starting_structure": "a calculated one from the Alexandria database"}, "values": {"band_gap_eV": 0.67, "gap_type": "direct", "valence_top_at": "zone-boundary point k = (0, 0.5, 1)", "conduction_bottom_at": "zone-boundary point k = (0, 0.5, 1)", "least_direct_gap_eV": 0.67}, "ground_state": {"method": "r²SCAN", "program": "dft", "energy_above_hull_meV_per_atom": 24, "band_gap_eV": 0.33, "magnetic_order": "ferromagnetic"}, "notes_on_the_results": {"notes": ["Both edges belong to the minority spin.", "HSE06's state is the lower of two that were found with the d or f orbitals filled differently, by 1 meV per atom."]}, "run_times": {"this_property": ["HSE06 single point with band energies (13 atoms, 3×3×3 k-mesh, bands at 5 k-points, spin-polarised): 55 s on 16 vCPUs (AMD EPYC).", "PBEsol+U single point, 2 runs (13 atoms, 16 k-points, spin-polarised): 15 to 31 s each on 4 vCPUs (AMD EPYC).", "PBEsol+U search for the lowest filling of the orbitals (13 atoms, 16 k-points, spin-polarised, light settings): 5.4 min on 4 vCPUs (AMD EPYC).", "PBEsol+U single point (13 atoms, 16 k-points, spin-polarised): 12 s on 4 vCPUs (AMD EPYC).", "HSE06 single point with band energies (13 atoms, 3×3×3 k-mesh, bands at 5 k-points, spin-polarised): 3.3 min on 16 vCPUs (AMD EPYC).", "Together these used 93 vCPU-minutes."]}}